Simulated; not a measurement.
{"material": "amorphous Al₅₄La₄₆ oxynitride with 20% N", "family": "amorphous high-κ oxides", "design": {"base": "Al", "second": "La", "second_percent": 46, "third": null, "third_percent": 0, "fourth": null, "fourth_percent": 0, "nitrogen": 20}, "nominal_atomic_percent": {"Al": 22.85, "La": 19.46, "N": 11.54, "O": 46.15}, "method": "One cell of this glass, which learned potentials quenched from the melt and DFT then relaxed. One cell's values scatter about the glass's. Springs kept the hot anions from pairing. So fast a quench leaves more disorder than a real glass has, and the composition may really crystallise or unmix. VASP then calculated the cells in r²SCAN+rVV10 at one k-point, without spin. A cell counts as relaxed if no force is over 0.15 eV/Å. A learned potential proposes how the ions follow a strain or a field, and directions in which it slides are pinned. That can leave one cell's modulus a fifth too high. The moduli are Voigt's averages, an upper bound. Neighbours are counted within 1.32 times the cation's usual distance to its three nearest anions, and their means are over the cations. The mean bond length averages each kind of bond's median. The formation energy is from the elements' crystals and molecules, whose runs had their own cutoff and k-meshes, with no correction. The electrons' responses are plain r²SCAN's. The spectrum is of independent electrons on a finer mesh, with the empty bands raised by HSE06's shift. Tauc's line is fitted where α is 30,000 to 200,000 per cm, and no gap is given where it ends well below the cells' lowest transitions. The index is at 633 nm, from ε∞ in a finite field, with that spectrum's dispersion.", "check_against_measurements": {"summary": "Against measurements on dense films and bulk glasses of oxides and oxynitrides, this method's mean error, and its root-mean-square error in a change, were: density 1% low and 5% (45 cases); Young's modulus 18% low and 21% (29 cases); index 1% high and 3% (34 cases); dielectric constant κ 3% low and 37% (76 cases); Tauc gap 13% low and 23% (31 cases, and 1 with no value). Over amorphous materials of all sorts, they were 1% high and 2% for 50 bond lengths, and 1% high and 13% for 53 coordination numbers. No formation energy or thermal conductivity was compared.", "properties": {"density": {"bar": "met", "least_change_taken_as_resolved": "12%"}, "Young's modulus": {"bar": "missed, with an error in a change of 21% (23% among films), against a bar of 11% and 64% for predicting no change", "least_change_taken_as_resolved": "26%"}, "refractive index": {"bar": "missed, with an error in a change of 4.1% among films, against a bar of 3.5% and 19% for predicting no change", "least_change_taken_as_resolved": "7%"}, "dielectric constant κ": {"bar": "missed, with an error in a change of 37% (45% among films), against a bar of 15% and 90% for predicting no change", "least_change_taken_as_resolved": "57%"}, "Tauc gap": {"bar": "missed, with an error in a change of 23%, against a bar of 9% and 39% for predicting no change", "least_change_taken_as_resolved": "26%"}, "mean bond length": {"bar": "missed, with an error in a change of 2.7% among films, against a bar of 2% and 22% for predicting no change", "least_change_taken_as_resolved": "4%"}, "mean coordination number": {"bar": "missed, with an error in a change of 13% (15% among films), against a bar of 10% and 69% for predicting no change", "least_change_taken_as_resolved": "17%"}}}, "known_limit": "In the comparison with measurements, five of nine films with much La or Zr had a calculated κ of 1.6 to 1.8 times the measured one, though two of LaLuO₃ had a third too little. So a rise in κ that comes from adding either may not be real.", "atoms_in_the_cell": {"Al": 22, "La": 19, "N": 11, "O": 45}, "density_g_per_cm3": 4.996, "youngs_modulus_gpa": 100.461, "mean_coordination": 5.439, "mean_bond_length_angstrom": 2.235, "formation_energy_ev_per_atom": -3.014, "bulk_modulus_gpa": 95.156, "shear_modulus_gpa": 37.937, "failures": [], "structure_from_the_learned_potential": {"cubic_cell_side_angstrom": 11.071, "positions_angstrom": {"Al": [[2.744, 10.632, 6.809], [1.88, 1.665, 4.576], [7.688, 9.685, 0.178], [4.817, 3.93, 6.5], [6.053, 1.066, 0.592], [8.945, 7.565, 6.934], [5.561, 0.091, 9.092], [4.479, 1.541, 5.93], [9.853, 8.297, 9.793], [6.304, 8.701, 2.835], [3.659, 3.976, 4.023], [9.618, 2.398, 4.931], [3.28, 8.676, 8.601], [4.545, 0.116, 3.055], [9.394, 8.825, 4.289], [10.061, 7.134, 1.885], [10.517, 2.132, 2.53], [1.211, 10.666, 9.375], [2.024, 6.41, 2.219], [7.301, 1.871, 7.218], [8.173, 10.959, 2.688], [5.607, 3.185, 9.372]], "La": [[1.572, 9.318, 4.306], [7.481, 5.989, 4.425], [1.218, 6.77, 7.673], [9.197, 1.561, 10.69], [6.312, 9.848, 5.883], [1.911, 2.922, 7.813], [4.018, 8.978, 0.466], [0.343, 5.16, 4.522], [6.567, 2.58, 3.558], [2.776, 1.805, 1.07], [6.292, 7.576, 8.732], [4.871, 5.38, 1.721], [4.027, 7.185, 5.141], [0.266, 9.921, 1.103], [0.271, 4.927, 11.047], [9.247, 4.252, 7.677], [10.262, 10.826, 7.083], [3.619, 5.625, 9.727], [7.926, 4.665, 0.604]], "N": [[7.751, 9.486, 3.794], [1.485, 4.722, 9.178], [4.337, 3.065, 2.57], [4.335, 3.848, 8.186], [9.007, 1.792, 6.554], [9.008, 10.621, 1.086], [1.824, 9.654, 7.99], [3.214, 2.83, 5.446], [4.859, 9.489, 9.047], [0.292, 2.543, 4.132], [2.765, 5.506, 3.626]], "O": [[10.419, 7.42, 0.156], [5.669, 4.357, 10.691], [1.463, 7.293, 5.429], [4.737, 9.451, 3.227], [0.541, 1.156, 8.81], [1.538, 0.471, 5.848], [5.184, 0.664, 4.627], [2.549, 7.847, 9.994], [6.53, 0.571, 2.368], [2.116, 10.777, 10.88], [0.291, 6.002, 2.252], [6.845, 4.532, 2.619], [9.017, 1.406, 3.427], [6.091, 7.645, 6.112], [9.426, 7.289, 5.241], [0.42, 1.182, 1.429], [4.451, 0.327, 1.225], [5.214, 7.041, 10.766], [3.888, 0.774, 7.366], [9.905, 3.29, 1.363], [2.201, 8.176, 2.158], [8.963, 4.059, 4.859], [6.448, 8.988, 1.146], [3.533, 9.509, 5.717], [10.448, 8.52, 2.875], [5.977, 2.576, 6.169], [7.224, 2.943, 8.612], [10.687, 9.871, 9.809], [7.321, 2.347, 0.652], [10.511, 9.948, 5.039], [5.767, 7.054, 3.23], [2.546, 5.45, 0.81], [5.074, 4.86, 5.059], [8.137, 8.518, 10.001], [3.664, 7.144, 7.677], [0.338, 4.628, 6.72], [2.7, 0.606, 3.297], [6.61, 0.362, 7.691], [5.059, 1.608, 10.067], [8.564, 6.408, 2.21], [6.87, 11.052, 10.442], [8.4, 9.214, 7.022], [10.153, 7.474, 8.264], [9.476, 4.006, 9.926], [7.982, 6.152, 7.365]]}}, "structure_relaxed_by_dft": {"cubic_cell_side_angstrom": 11.093, "positions_angstrom": {"Al": [[2.736, 10.655, 6.822], [1.898, 1.677, 4.594], [7.691, 9.708, 0.159], [4.799, 3.913, 6.495], [6.069, 1.081, 0.585], [8.954, 7.583, 6.955], [5.555, 0.094, 9.113], [4.506, 1.523, 5.954], [9.856, 8.328, 9.801], [6.327, 8.717, 2.833], [3.673, 3.984, 4.034], [9.64, 2.396, 4.952], [3.264, 8.7, 8.631], [4.586, 0.118, 3.062], [9.425, 8.837, 4.3], [10.082, 7.155, 1.887], [10.554, 2.131, 2.554], [1.211, 10.684, 9.4], [2.036, 6.422, 2.229], [7.311, 1.866, 7.236], [8.182, 10.989, 2.687], [5.624, 3.197, 9.389]], "La": [[1.591, 9.365, 4.291], [7.483, 6.001, 4.442], [1.219, 6.801, 7.643], [9.255, 1.569, 10.737], [6.345, 9.862, 5.878], [1.897, 2.92, 7.801], [4.021, 8.972, 0.49], [0.315, 5.184, 4.512], [6.596, 2.588, 3.597], [2.777, 1.778, 1.101], [6.273, 7.607, 8.748], [4.897, 5.381, 1.722], [4.033, 7.203, 5.123], [0.25, 9.927, 1.09], [0.289, 4.968, 11.048], [9.251, 4.264, 7.691], [10.286, 10.837, 7.106], [3.617, 5.643, 9.726], [7.956, 4.668, 0.624]], "N": [[7.778, 9.497, 3.792], [1.501, 4.683, 9.213], [4.348, 3.046, 2.586], [4.347, 3.859, 8.198], [9.025, 1.777, 6.576], [9.011, 10.647, 1.076], [1.808, 9.672, 8.002], [3.253, 2.832, 5.46], [4.843, 9.508, 9.089], [0.301, 2.557, 4.161], [2.769, 5.502, 3.632]], "O": [[10.404, 7.455, 0.155], [5.692, 4.374, 10.707], [1.46, 7.31, 5.416], [4.772, 9.475, 3.236], [0.564, 1.171, 8.859], [1.541, 0.499, 5.877], [5.218, 0.659, 4.644], [2.52, 7.846, 10.0], [6.539, 0.584, 2.373], [2.107, 10.757, 10.911], [0.305, 6.036, 2.236], [6.856, 4.531, 2.647], [9.041, 1.411, 3.433], [6.102, 7.665, 6.096], [9.439, 7.302, 5.259], [0.425, 1.135, 1.484], [4.472, 0.318, 1.224], [5.202, 7.053, 10.798], [3.88, 0.771, 7.386], [9.976, 3.28, 1.351], [2.238, 8.186, 2.187], [8.959, 4.052, 4.879], [6.468, 9.001, 1.142], [3.516, 9.534, 5.714], [10.48, 8.535, 2.887], [5.995, 2.578, 6.181], [7.239, 2.94, 8.626], [10.686, 9.907, 9.808], [7.354, 2.352, 0.638], [10.542, 9.959, 5.056], [5.776, 7.073, 3.219], [2.584, 5.491, 0.815], [5.085, 4.862, 5.063], [8.137, 8.536, 9.999], [3.656, 7.176, 7.686], [0.336, 4.671, 6.716], [2.726, 0.596, 3.33], [6.583, 0.363, 7.689], [5.07, 1.621, 10.086], [8.607, 6.4, 2.256], [6.862, 11.067, 10.456], [8.422, 9.24, 7.031], [10.179, 7.501, 8.275], [9.469, 4.091, 9.948], [7.992, 6.173, 7.397]]}}, "run_times": ["melt and quench on the learned potential PET-MAD-S 1.6 (with VASP's single points, to correct its pressure), 6 runs (97 to 104 atoms): 8,127 to 8,889 s each on 4 vCPUs (AMD EPYC).", "r²SCAN+rVV10 relaxation in VASP, 6 runs (97 to 104 atoms): 330 to 953 s each on 16 vCPUs (AMD EPYC, Intel Xeon).", "r²SCAN response to a field in VASP, 4 runs (97 to 104 atoms): 1,661 to 3,128 s each on 16 vCPUs (AMD EPYC, Intel Xeon).", "r²SCAN+rVV10 force constants in VASP, 4 runs (97 to 104 atoms): 746 to 1,619 s each on 16 vCPUs (AMD EPYC, Intel Xeon).", "r²SCAN+rVV10 elastic constants in VASP, 6 runs (97 to 104 atoms): 983 to 2,193 s each on 16 vCPUs (AMD EPYC, Intel Xeon).", "HSE06 levels in VASP, 4 runs (97 to 104 atoms): 341 to 421 s each on 16 vCPUs (AMD EPYC, Intel Xeon).", "r²SCAN optical spectrum in VASP, 4 runs (97 to 104 atoms): 833 to 1,389 s each on 16 vCPUs (AMD EPYC, Intel Xeon)."]}